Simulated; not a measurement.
{"formula": "BaMgCo2F8", "space_group": "P-1", "property": "electronic permittivity and Born charges", "method": {"name": "HSE06 perturbation theory, with the ions held, on the structure from r²SCAN+U (U = 2.3 eV on Co), in its magnetic order", "program": "dft", "known_error": "In our tests of HSE06 on 15 magnetic insulators, beside four in which it gave no value or didn't finish, the electronic permittivity was typically 6% from the measured one, and no crystal's mean error was much over 10%, except in two compounds of Eu, whose values were 20 and 51% too high."}, "notes": ["The indices and the reflectance, at normal incidence, hold well below the gap and above the vibrations, and the polarisability is by Clausius and Mossotti's relation. A single permittivity is a mean over directions, and the single index and the reflectance follow from the mean electronic permittivity. The principal indices are listed lowest first, and the birefringence is their spread.", "Tensors have x along a and y in the plane of a and b, and a Born tensor is that of the atom at its site's listed position, with a row for each direction of the field. An element's sites are numbered in the structure's order.", "The structure's stability wasn't tested in HSE06.", "The remaining notes are on the crystal's structure and ground state.", "In our tests on five chlorides and bromides, the gap in r²SCAN with a U was up to 1.5 eV too narrow. We have tested no fluoride, whose gap may be several eV too narrow.", "r²SCAN+U can choose the wrong magnetic order, or give one to a crystal that really has none."], "values": {"electronic_permittivity": 2.19, "refractive_index": 1.48, "principal_refractive_indices": [1.445, 1.488, 1.506], "birefringence": 0.061, "reflectance_below_the_gap": 0.037, "electronic_polarisability_Å3_per_formula_unit": 11.5, "electronic_permittivity_tensor": [[2.18, 0.05, -0.02], [0.05, 2.15, 0.06], [-0.02, 0.06, 2.24]], "born_charges_e": [{"site": "Ba", "mean": 2.64, "tensor": [[2.88, 0.04, -0.11], [0.01, 2.22, 0.12], [-0.17, 0.24, 2.82]]}, {"site": "Mg", "mean": 2.14, "tensor": [[2.11, 0.01, -0.01], [-0.09, 2.26, 0.05], [0.02, -0.04, 2.06]]}, {"site": "Co", "mean": 2.13, "tensor": [[2.02, 0.3, -0.18], [0.33, 2.12, 0.27], [-0.13, 0.22, 2.25]]}, {"site": "F1", "mean": -1.13, "tensor": [[-1.17, -0.36, 0.03], [-0.28, -1.06, -0.03], [-0.04, -0.07, -1.15]]}, {"site": "F2", "mean": -1.12, "tensor": [[-1.04, -0.39, 0.06], [-0.37, -1.22, 0.07], [0.09, 0.08, -1.09]]}, {"site": "F3", "mean": -1.1, "tensor": [[-1.03, 0.31, 0.02], [0.28, -1.08, -0.08], [0.03, 0, -1.19]]}, {"site": "F4", "mean": -1.18, "tensor": [[-1.29, 0.11, 0.13], [0.09, -1.0, -0.31], [0.12, -0.34, -1.26]]}]}, "structure": {"cell": {"a": 4.489, "b": 4.93, "c": 7.709, "alpha": 94.31, "beta": 92.99, "gamma": 92.76}, "sites": [["Ba", "1a", 0, 0, 0], ["Mg", "1b", 0, 0, 0.5], ["Co", "2i", 0.4831, 0.5291, 0.6932], ["F", "2i", 0.1448, 0.2294, 0.3194], ["F", "2i", 0.1842, 0.2306, 0.7111], ["F", "2i", 0.3318, 0.7314, 0.4873], ["F", "2i", 0.4512, 0.727, 0.9184]], "relaxed_in": "r²SCAN+U (U = 2.3 eV on Co)", "starting_structure": "a calculated one from the Alexandria database"}, "ground_state": {"method": "r²SCAN+U", "program": "dft", "energy_above_hull_meV_per_atom": 106, "magnetic_order": "antiferromagnetic"}, "run_times": {"this_property": ["HSE06 single point (24 atoms, 12 k-points, spin-polarised): 6.5 min on 16 vCPUs (Intel Xeon).", "HSE06 DFPT permittivity and Born charges with their ground state (24 atoms, 12 k-points, further k-points of its own for the field's response, spin-polarised): 9.4 min on 32 vCPUs (Intel Xeon).", "Together these used 6.8 vCPU-hours."]}}